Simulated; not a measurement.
{"formula": "Tl2AcNpSe4", "space_group": "P2/m", "property": "orbital make-up of the electronic states", "method": {"name": "r²SCAN+rVV10, with Löwdin's projections of the states", "program": "our DFT code", "known_error": "In our tests on 61 crystals, our DFT code and VASP agreed within 0.05 eV on a centre and 1 point on a share nine times in ten, but another choice of orbitals often changes a share by 10 to 60% of itself, and typically moves a centre by 0.1 eV, or by 0.3 for an early metal's d and 0.7 for a metal's p."}, "notes": ["Our DFT code projects the states on free atoms' orbitals, made orthogonal by Löwdin's method, and our own script averages over energy, so counts and shares are approximate.", "A shell's centre is the mean energy of the middle 80% of its filled states, over all its element's atoms, and its marks are the means around their 10% and 90% points. Its count includes its share of the bonds, so a formally empty shell has one too.", "Energies are from the valence-band top, and states are counted down to −12 eV, or −17 for Tl 6s, Tl 6p, Ac 6d, Np 6d and Se 4p. A shell may have gaps between its marks, so its centre is a mean and needn't be a level. Weight in a distant band can pull a mark far out, and the centre too.", "In reality the 5f states of Np are much changed by spin–orbit coupling and by correlation, which are left out, so their figures are only a rough guide.", "The shares of the highest filled and the lowest empty state are means over any states that are degenerate with them. Those within 0.3 eV can differ, since a flatter band nearby can outweigh that state.", "The rest of the states lies in shells that aren't named, such as most elements' outer s, or in no orbital, as between the atoms. Most metals' empty p shells aren't projected on, so their neighbours' counts and shares take in part of that weight.", "The d shells of Ac and Np are wide enough to take in part of the neighbours' states, so their weight in the filled states can be too high.", "The f shell of Ac is empty in the free atom, so its count is mixed in from other states, and its weight in the filled states depends much on the projection.", "These states are calculated without spin–orbit coupling, which would split Se 4p and Tl 6p.", "The remaining notes are on the crystal's structure and ground state.", "A partly filled 5f shell has several states in r²SCAN, and a calculation can end in one that is up to 0.1 eV per atom above the lowest, with another gap and another ranking of the magnetic orders.", "The ground state's moments on neptunium are the spins alone, without the orbital moments that spin–orbit coupling brings. The real moments on neptunium, and their order, may be quite different, or they may vanish.", "r²SCAN puts the filled 5f levels of neptunium too high and the empty ones too low, so the real gap may be much wider than r²SCAN's.", "With spin–orbit coupling a gap in r²SCAN+rVV10 is usually too narrow, so it needn't be nearer the real one than the gap without.", "r²SCAN+rVV10 can choose the wrong magnetic order, or give one to a crystal that really has none."], "structure": {"cell": {"a": 7.641, "b": 4.406, "c": 8.014, "beta": 108.48}, "sites": [["Tl", "1a", 0, 0, 0], ["Tl", "1e", 0.5, 0.5, 0], ["Ac", "1f", 0, 0.5, 0.5], ["Np", "1g", 0.5, 0, 0.5], ["Se", "2m", 0.2522, 0, 0.7186], ["Se", "2n", 0.2744, 0.5, 0.2877]], "relaxed_in": "r²SCAN+rVV10", "starting_structure": "a calculated one from the Alexandria database"}, "values": {"filled_shells": {"Tl 6s": {"electrons_per_atom": 1.9, "centre_eV": -5.04, "lower_mark_eV": -6.2, "upper_mark_eV": -1.6}, "Tl 6p": {"electrons_per_atom": 0.9, "centre_eV": null, "lower_mark_eV": null, "upper_mark_eV": -2.1}, "Ac 6d": {"electrons_per_atom": 1.8, "centre_eV": null, "lower_mark_eV": null, "upper_mark_eV": -1.7}, "Ac 5f": {"electrons_per_atom": 0.4, "centre_eV": -2.57, "lower_mark_eV": -5.1, "upper_mark_eV": -1.2}, "Np 6d": {"electrons_per_atom": 1.9, "centre_eV": null, "lower_mark_eV": null, "upper_mark_eV": -1.8}, "Np 5f": {"electrons_per_atom": 4.2, "centre_eV": -0.68, "lower_mark_eV": -1.9, "upper_mark_eV": -0.4}, "Se 4p": {"electrons_per_atom": 4.5, "centre_eV": -2.69, "lower_mark_eV": -4.3, "upper_mark_eV": -1.7}}, "shares_within_0.3_eV_of_the_valence_band_top_percent": {"Np 5f": 71, "Se 4p": 21, "Np 6d": 3, "Ac 6d": 2, "Tl 6p": 2, "Ac 5f": 1, "the rest": 1}, "shares_within_0.3_eV_of_the_conduction_band_bottom_percent": {"Np 5f": 73, "Np 6d": 8, "Ac 6d": 6, "Tl 6p": 4, "Se 4p": 4, "Ac 5f": 1, "the rest": 3}, "shares_of_the_highest_filled_state_percent": {"Np 5f": 69, "Se 4p": 28, "Ac 6d": 2, "Ac 5f": 1, "the rest": 1}, "shares_of_the_lowest_empty_state_percent": {"Np 6d": 45, "Ac 6d": 34, "Se 4p": 11, "the rest": 9}}, "ground_state": {"method": "r²SCAN+rVV10", "program": "our DFT code", "energy_above_hull_meV_per_atom": 25, "magnetic_order": "antiferromagnetic"}, "notes_on_the_results": {"notes": ["Part of Tl 6p lies far down, among the s bands, which pull its lower mark down to −12.8 eV, and can pull its centre too, which comes out at −4.41 eV, so neither is given as a value.", "Part of Ac 6d lies far down, among the s bands, which pull its lower mark down to −12.8 eV, and can pull its centre too, which comes out at −4.21 eV, so neither is given as a value.", "Part of Np 6d lies far down, among the s bands, which pull its lower mark down to −12.7 eV, and can pull its centre too, which comes out at −4.10 eV, so neither is given as a value."]}, "run_times": {"this_property": ["Our DFT code, r²SCAN+rVV10 single point with density of states (16 atoms, 54 k-points, 390-point k-mesh for the density of states, spin-polarised): 3.6 min on 16 vCPUs (Intel Xeon)."]}}